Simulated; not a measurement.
{"formula": "Zn2VO4(OH)", "space_group": "Pnma", "property": "electric field gradients and quadrupole couplings", "method": {"name": "r²SCAN", "program": "dft", "known_error": "In our tests on 74 crystals, 83 quadrupole couplings of various elements lay typically 10% from the measured ones, and within 25% four times in five, though small ones can be far off."}, "notes": ["The gradients are for atoms at rest. Vzz is the tensor's principal value of largest size. A coupling is the size of eQVzz/h, for the isotope's tabulated quadrupole moment Q (Stone, IAEA, INDC(NDS)-0833, 2021). A site's number counts its element's sites in the structure's order.", "Our tests had no ²H. Where water or a CH₃, NH₃ or NH₄ group turns, a measured coupling is an average, and can be far smaller.", "The remaining notes are on the crystal's structure and ground state.", "In our tests on thirteen oxides of pentavalent V, the gap in r²SCAN was from 13% narrower than the measured one to 30% wider, and more often wider."], "caution": "Some of these results are doubtful; see the notes after them.", "values": {"sites": {"Zn1": {"Vzz_1e21_V_per_m2": 7.13, "asymmetry": 0.69, "isotope": "67Zn", "quadrupole_coupling_size_MHz": 21.0, "highest_NQR_line_MHz": 5.86}, "Zn2": {"Vzz_1e21_V_per_m2": -5.72, "asymmetry": 0.69, "isotope": "67Zn", "quadrupole_coupling_size_MHz": 16.9, "highest_NQR_line_MHz": 4.7}, "Zn3": {"Vzz_1e21_V_per_m2": -7.19, "asymmetry": 0.27, "isotope": "67Zn", "quadrupole_coupling_size_MHz": 21.2, "highest_NQR_line_MHz": 6.28}, "V1": {"Vzz_1e21_V_per_m2": 1.12, "asymmetry": 0.71, "Vzz_axis": "at 33° to its shortest bond (to O)", "isotope": "51V", "quadrupole_coupling_size_MHz": 1.41, "highest_NQR_line_MHz": 0.285}, "V2": {"Vzz_1e21_V_per_m2": 0.5, "asymmetry": 0.77, "Vzz_axis": "at 15° to its shortest bond (to O)", "isotope": "51V", "quadrupole_coupling_size_MHz": 0.628, "highest_NQR_line_MHz": 0.126}, "O1": {"Vzz_1e21_V_per_m2": 10.7, "asymmetry": 0.05, "isotope": "17O", "quadrupole_coupling_size_MHz": 6.59, "highest_NQR_line_MHz": 1.98}, "O2": {"Vzz_1e21_V_per_m2": 3.75, "asymmetry": 0.39, "isotope": "17O", "quadrupole_coupling_size_MHz": 2.32, "highest_NQR_line_MHz": 0.678}, "O3": {"Vzz_1e21_V_per_m2": 2.52, "asymmetry": 0.98, "isotope": "17O", "quadrupole_coupling_size_MHz": 1.56, "highest_NQR_line_MHz": 0.414}, "O4": {"Vzz_1e21_V_per_m2": 8.71, "asymmetry": 0.04, "isotope": "17O", "quadrupole_coupling_size_MHz": 5.39, "highest_NQR_line_MHz": 1.62}, "O5": {"Vzz_1e21_V_per_m2": 3.68, "asymmetry": 0.28, "isotope": "17O", "quadrupole_coupling_size_MHz": 2.28, "highest_NQR_line_MHz": 0.673}, "O6": {"Vzz_1e21_V_per_m2": 3.0, "asymmetry": 0.96, "isotope": "17O", "quadrupole_coupling_size_MHz": 1.85, "highest_NQR_line_MHz": 0.494}, "O7": {"Vzz_1e21_V_per_m2": -3.13, "asymmetry": 0.76, "isotope": "17O", "quadrupole_coupling_size_MHz": 1.94, "highest_NQR_line_MHz": 0.534}, "O8": {"Vzz_1e21_V_per_m2": 2.49, "asymmetry": 0.53, "isotope": "17O", "quadrupole_coupling_size_MHz": 1.54, "highest_NQR_line_MHz": 0.442}, "H1": {"Vzz_1e21_V_per_m2": 3.33, "asymmetry": 0.02, "isotope": "2H", "quadrupole_coupling_size_MHz": 0.23, "highest_NQR_line_MHz": 0.174}, "H2": {"Vzz_1e21_V_per_m2": 4.06, "asymmetry": 0.01, "isotope": "2H", "quadrupole_coupling_size_MHz": 0.28, "highest_NQR_line_MHz": 0.211}}}, "structure": {"cell": {"a": 14.601, "b": 6.002, "c": 8.857}, "sites": [["Zn", "4c", 0.0749, 0.25, 0.0872], ["Zn", "4c", 0.2907, 0.25, 0.1538], ["Zn", "8d", 0.1397, 0.5053, 0.3726], ["V", "4c", 0.0753, 0.25, 0.6869], ["V", "4c", 0.3398, 0.25, 0.5177], ["O", "4c", 0.0612, 0.25, 0.3156], ["O", "4c", 0.0998, 0.25, 0.8725], ["O", "4c", 0.2556, 0.25, 0.3721], ["O", "4c", 0.2775, 0.25, 0.9254], ["O", "4c", 0.4411, 0.25, 0.4349], ["O", "4c", 0.4597, 0.25, 0.8442], ["O", "8d", 0.1224, 0.0125, 0.6086], ["O", "8d", 0.1677, 0.5117, 0.1294], ["H", "4c", 0.2136, 0.25, 0.8911], ["H", "4c", 0.4986, 0.25, 0.148]], "relaxed_in": "r²SCAN", "starting_structure": "a calculated one from the Materials Project"}, "ground_state": {"method": "r²SCAN", "program": "dft", "energy_above_hull_meV_per_atom": 0, "magnetic_order": "none"}, "notes_on_the_results": {"notes": ["By Löwdin's projections, V1's d orbitals hold 3.26 electrons, and dxy + dx²−y² − (dxz + dyz)/2 − dz² is 0.00, with z along the axis of Vzz; V2's d orbitals hold 3.24 electrons, and dxy + dx²−y² − (dxz + dyz)/2 − dz² is −0.05, with z along the axis of Vzz. These counts move charge from anions to cations, so they compare only between sites with like neighbours, and to about 0.03 electron. A positive imbalance makes Vzz more positive, but uneven p orbitals, which aren't counted, often outweigh it.", "Where the asymmetry is near 1, Vzz's sign and axis say little."]}, "run_times": {"this_property": ["r²SCAN single point with electric field gradients (72 atoms, 60 k-points): 59 s on 16 vCPUs (Intel Xeon).", "r²SCAN single point (72 atoms, 60 k-points): 94 s on 16 vCPUs (Intel Xeon).", "Together these used 41 vCPU-minutes."]}}